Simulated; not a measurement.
{"material": "amorphous SiO₂/largely crystalline HfO₂ with an oxide layer of 50% Dy and 50% Po", "family": "dipole layers between amorphous silica and largely crystalline hafnia", "design": {"dopant": "Dy", "codopant": "Po", "share": 50}, "added_cations_1e14_per_cm2": {"Dy": 3.63, "Po": 3.63}, "method": "Learned potentials made this structure. NEP89 quenched the two films, and PET-MAD relaxed them, and then, with every mass set to 25 u, melted the middle of the stack at 5000 K, held it at 3200 K for 4.5 ps, cooled it to 1400 K in 9 ps and then to 100 K, and relaxed it. r²SCAN in our DFT code at 500 eV (PAW, Γ point, dipole correction) then relaxed it for up to 12 steps, towards 0.12 eV/Å. Atoms tagged 0 stayed where the potentials put them, and those tagged 2 moved as one body. The undoped stacks' and crystalline oxides' values were calculated beforehand in our DFT code, with the same PAW files. A threshold shift is the vacuum step of a blank, which is the same stack with a layer of HfO₂, less this stack's. The learned potential is poor for open 4f shells, so it melted Y in place of Dy, and only the DFT relaxation tells the two apart. There Dy is trivalent, with its 4f electrons held in the core, so their levels are left out of the gap.", "check_against_measurements": "This method missed its check: for six elements, differences between mean shifts were 0.32 V off, where 0.25 was allowed and predicting no change gives 0.44. That supports a large change's direction, and not its size. The other quantities are unchecked. Measured with Dy alone, in other stacks: about −0.25 V from a 1 nm cap, of which an unknown share reached the interface (Van Elshocht et al., Journal of Vacuum Science and Technology B 27, 209, 2009). No measured shift was compared for Po.", "limits": "There is no silicon channel, gate metal or fixed charge, and the layer was put at the interface by hand. The potentials have no explicit long-range electrostatics. PET-MAD's energies favour large dipoles more than r²SCAN's do, so it probably exaggerates differences between layers. The slab's free faces can set its gap. The melt's height is fixed by an assumed volume for each oxide, which the added thickness mostly repeats.", "note": "This is one small glass. Its step scatters from glass to glass by 0.6 to 1.2 V, depending on the layer, so only the mean of many is a prediction. A state's shares are as our DFT code divides it among the atoms, and another division would give other shares.", "caution": "Some of these results are doubtful; see the notes after them.", "zero_of_the_shifts": "The blank only adds HfO₂ to HfO₂, which should shift nothing, yet its vacuum step lies 0.26 ± 0.05 V from that of the stack with no layer, for an unknown cause. So the zero of these shifts is unsure by about that much, and those from the blank were mostly more negative than the measured ones.", "threshold_shift_of_all_cells_V": {"mean": -0.681, "standard_error": 0.073, "cells": 126, "mean_from_the_stack_with_no_layer": -0.402}, "r2SCAN": {"vacuum_step_hafnia_less_silica_eV": -0.453, "slab_gap_eV": 3.428, "highest_filled_state_shares": {"Si": 0.02, "O": 0.95, "Hf": 0.03, "Po": 0.0, "Dy": 0.0}, "lowest_empty_state_shares": {"Si": 0.02, "O": 0.47, "Hf": 0.01, "Po": 0.48, "Dy": 0.02}, "threshold_shift_V": -0.943, "largest_force_left_eV_per_angstrom": 0.092, "dopants": {"Dy": {"effective_coordination_number": 4.95, "oxygen_bond_angstrom": 2.239, "share_of_its_oxygens_on_Si": 0.6, "share_of_its_oxygens_on_Hf": 0.3}, "Po": {"effective_coordination_number": 3.24, "oxygen_bond_angstrom": 2.04, "share_of_its_oxygens_on_Si": 0.27, "share_of_its_oxygens_on_Hf": 0.27}}, "Si_O_Si_bridges": 40, "oxygens_on_one_Si": 16, "O_O_bonds": 0}, "structure_from_the_learned_potentials": {"cell_angstrom": [10.5, 10.5, 29.0], "elements": "Si O O Si O O O O O O O O O O Si O O O O Si O Si O Si O O O Si O O Si O Si Si O O O O O Si O O Si Si Si Si Si O O O O O O Si Si O O O Si Si Si Si O O O O O O Si Si O O O O Hf O O Hf Hf O O Hf O O O O O Hf Hf O O Hf Hf O O Hf O O O O O Hf O O O Hf Hf Hf O O Hf O O O Hf O O O O O O O O Hf O Hf Hf Hf Hf O O O O O O O O Hf Hf Hf Hf O O O O O O O Po O Po O O Dy Po Dy O O Dy O O O Po O O Dy", "tags": "1001111100110100100000001010110110011001000101000001100100111100111110012212212222211111122211212111212122211212122211221122112121112212122211111111111111111111111111", "positions_angstrom": [[4.75, 5.275, 9.591], [6.033, 1.217, 6.155], [3.886, 8.082, 8.471], [2.2, 1.018, 16.813], [1.795, 1.678, 12.745], [2.554, 6.626, 14.117], [10.263, 0.867, 9.262], [5.533, 4.14, 10.387], [4.447, 2.524, 7.881], [1.002, 2.716, 5.118], [5.286, 9.543, 16.518], [9.069, 1.875, 11.398], [8.086, 0.843, 7.84], [1.606, 7.524, 9.631], [3.244, 1.565, 8.411], [6.092, 9.52, 7.687], [0.867, 2.936, 10.675], [9.304, 9.105, 7.889], [6.905, 5.936, 5.883], [1.547, 9.244, 5.722], [5.449, 5.414, 8.134], [9.769, 4.477, 8.35], [0.288, 3.91, 7.25], [2.596, 6.413, 5.845], [3.364, 3.425, 11.906], [10.462, 9.365, 5.442], [8.17, 10.148, 10.192], [6.982, 0.121, 6.857], [1.517, 9.029, 13.561], [3.09, 5.222, 9.6], [2.14, 1.703, 5.733], [8.214, 5.593, 11.846], [5.073, 8.197, 15.682], [4.805, 9.402, 8.658], [7.857, 9.764, 5.789], [9.126, 3.311, 9.28], [5.022, 6.584, 10.576], [8.753, 5.523, 7.66], [1.642, 5.239, 5.247], [2.286, 2.417, 11.345], [5.622, 3.816, 5.982], [9.032, 7.354, 5.826], [8.516, 5.862, 6.096], [8.049, 0.534, 11.635], [4.952, 2.414, 6.331], [1.205, 2.178, 14.22], [9.152, 8.893, 6.254], [4.192, 6.049, 5.825], [2.104, 0.169, 5.181], [2.278, 7.878, 5.14], [9.487, 4.816, 5.235], [2.898, 1.68, 9.996], [1.577, 5.786, 11.642], [5.515, 5.344, 6.498], [2.284, 7.912, 8.222], [5.197, 9.277, 10.235], [2.138, 6.531, 7.4], [2.01, 1.713, 7.369], [8.998, 10.431, 8.819], [2.834, 8.18, 13.631], [1.602, 5.905, 10.053], [10.038, 2.228, 10.144], [3.814, 0.082, 8.249], [1.738, 9.137, 7.325], [0.26, 5.328, 9.342], [10.432, 1.324, 14.58], [4.487, 6.825, 16.464], [3.694, 7.962, 12.178], [5.068, 8.048, 11.292], [0.465, 4.179, 5.66], [3.65, 2.209, 5.383], [6.116, 3.926, 13.523], [7.319, 10.022, 23.816], [2.071, 3.011, 23.833], [7.537, 8.199, 19.817], [2.071, 10.015, 23.821], [4.514, 6.508, 23.882], [2.074, 8.241, 19.73], [5.943, 3.011, 22.342], [9.758, 3.014, 23.879], [7.318, 3.018, 23.809], [0.698, 10.016, 22.349], [9.76, 6.518, 23.873], [0.96, 6.438, 20.208], [8.912, 4.508, 18.088], [1.431, 10.138, 16.636], [3.5, 2.956, 19.738], [5.05, 3.088, 18.374], [7.583, 4.755, 19.729], [2.071, 6.518, 23.832], [4.514, 3.006, 23.877], [0.7, 3.017, 22.358], [2.293, 4.785, 19.736], [9.283, 9.481, 16.39], [10.084, 4.765, 22.064], [4.965, 9.932, 18.47], [2.107, 8.263, 21.87], [0.985, 10.097, 20.076], [8.7, 9.775, 19.424], [3.72, 4.336, 14.535], [7.355, 8.265, 21.864], [10.057, 6.323, 17.956], [10.082, 8.267, 22.058], [0.517, 8.107, 18.312], [2.11, 4.768, 21.876], [8.613, 8.266, 23.446], [3.363, 1.258, 23.455], [7.651, 1.156, 19.676], [3.435, 6.456, 20.071], [7.357, 4.773, 21.86], [2.381, 1.234, 19.788], [4.514, 10.008, 23.88], [8.733, 6.577, 19.59], [9.76, 10.016, 23.872], [8.61, 1.266, 23.443], [7.354, 1.266, 21.858], [1.223, 1.733, 17.983], [6.203, 6.429, 20.269], [10.082, 1.269, 22.059], [4.827, 1.259, 22.058], [3.627, 4.837, 18.046], [6.106, 1.261, 18.383], [4.832, 4.762, 22.067], [3.363, 8.258, 23.455], [6.195, 3.132, 20.131], [4.798, 6.58, 18.618], [8.61, 4.765, 23.447], [10.212, 10.041, 17.897], [5.945, 10.012, 22.347], [1.042, 3.797, 14.444], [8.61, 4.851, 14.72], [2.401, 1.851, 15.415], [2.107, 1.27, 21.87], [4.831, 8.259, 22.064], [6.151, 8.156, 18.421], [7.32, 6.517, 23.826], [8.626, 9.964, 12.689], [0.701, 6.516, 22.355], [5.949, 6.512, 22.352], [3.366, 4.759, 23.46], [10.14, 3.037, 18.655], [3.564, 1.06, 17.734], [4.029, 8.72, 14.563], [3.549, 8.284, 18.378], [9.267, 7.558, 13.651], [0.984, 4.75, 18.119], [0.952, 3.04, 20.239], [6.188, 4.886, 18.215], [7.101, 5.732, 15.865], [8.71, 2.978, 20.097], [10.359, 5.622, 14.033], [3.555, 10.174, 19.983], [6.383, 8.043, 12.238], [7.131, 3.569, 11.639], [8.372, 7.62, 11.824], [10.125, 9.702, 14.43], [5.367, 3.087, 16.333], [9.128, 1.37, 18.179], [2.634, 5.405, 16.069], [8.427, 6.815, 16.856], [6.276, 9.998, 20.231], [0.46, 6.155, 15.922], [4.84, 2.675, 14.454], [6.718, 1.364, 11.901], [6.434, 7.513, 15.006], [3.548, 5.411, 12.509]]}, "structure_after_r2SCAN": {"cell_angstrom": [10.5, 10.5, 29.0], "elements": "Si O O Si O O O O O O O O O O Si O O O O Si O Si O Si O O O Si O O Si O Si Si O O O O O Si O O Si Si Si Si Si O O O O O O Si Si O O O Si Si Si Si O O O O O O Si Si O O O O Hf O O Hf Hf O O Hf O O O O O Hf Hf O O Hf Hf O O Hf O O O O O Hf O O O Hf Hf Hf O O Hf O O O Hf O O O O O O O O Hf O Hf Hf Hf Hf O O O O O O O O Hf Hf Hf Hf O O O O O O O Po O Po O O Dy Po Dy O O Dy O O O Po O O Dy", "tags": "1001111100110100100000001010110110011001000101000001100100111100111110012212212222211111122211212111212122211212122211221122112121112212122211111111111111111111111111", "positions_angstrom": [[4.797, 5.362, 9.597], [6.033, 1.217, 6.155], [3.886, 8.082, 8.471], [2.146, 0.69, 16.506], [1.657, 1.459, 12.596], [2.591, 6.434, 13.963], [10.261, 0.86, 9.243], [5.421, 4.208, 10.499], [4.447, 2.524, 7.881], [1.002, 2.716, 5.118], [5.396, 9.276, 16.248], [9.065, 1.858, 11.373], [8.086, 0.843, 7.84], [1.574, 7.539, 9.623], [3.244, 1.565, 8.411], [6.092, 9.52, 7.687], [0.849, 2.936, 10.627], [9.304, 9.105, 7.889], [6.905, 5.936, 5.883], [1.547, 9.244, 5.722], [5.449, 5.414, 8.134], [9.769, 4.477, 8.35], [0.288, 3.91, 7.25], [2.596, 6.413, 5.845], [3.333, 3.204, 11.922], [10.462, 9.365, 5.442], [8.15, 10.152, 10.173], [6.982, 0.121, 6.857], [1.524, 8.815, 13.354], [3.143, 5.334, 9.678], [2.14, 1.703, 5.733], [8.132, 5.598, 11.664], [5.156, 7.929, 15.425], [4.805, 9.402, 8.658], [7.857, 9.764, 5.789], [9.112, 3.304, 9.258], [5.292, 6.708, 10.367], [8.753, 5.523, 7.66], [1.642, 5.239, 5.247], [2.21, 2.291, 11.303], [5.622, 3.816, 5.982], [9.032, 7.354, 5.826], [8.516, 5.862, 6.096], [8.049, 0.516, 11.638], [4.952, 2.414, 6.331], [1.118, 2.027, 14.07], [9.152, 8.893, 6.254], [4.192, 6.049, 5.825], [2.104, 0.169, 5.181], [2.278, 7.878, 5.14], [9.487, 4.816, 5.235], [2.844, 1.61, 9.963], [1.569, 5.694, 11.63], [5.515, 5.344, 6.498], [2.284, 7.912, 8.222], [5.17, 9.35, 10.239], [2.138, 6.531, 7.4], [2.01, 1.713, 7.369], [8.991, 10.427, 8.817], [2.844, 7.979, 13.456], [1.595, 5.929, 10.06], [10.019, 2.217, 10.117], [3.814, 0.082, 8.249], [1.738, 9.137, 7.325], [0.272, 5.324, 9.331], [10.334, 1.216, 14.475], [4.57, 6.552, 16.197], [3.7, 7.765, 11.998], [5.116, 8.058, 11.234], [0.465, 4.179, 5.66], [3.65, 2.209, 5.383], [6.045, 3.883, 13.39], [7.338, 9.714, 23.514], [2.09, 2.703, 23.532], [7.56, 7.917, 19.528], [2.09, 9.707, 23.52], [4.533, 6.2, 23.581], [2.117, 7.959, 19.437], [5.962, 2.703, 22.04], [9.777, 2.707, 23.578], [7.337, 2.71, 23.508], [0.717, 9.708, 22.048], [9.779, 6.21, 23.572], [0.95, 6.106, 19.846], [8.969, 4.243, 17.83], [1.331, 9.856, 16.192], [3.518, 2.619, 19.391], [5.095, 2.82, 18.083], [7.627, 4.478, 19.453], [2.089, 6.21, 23.53], [4.533, 2.698, 23.576], [0.719, 2.709, 22.057], [2.328, 4.466, 19.443], [9.205, 9.25, 16.197], [10.102, 4.458, 21.762], [4.984, 9.632, 18.169], [2.126, 7.955, 21.568], [0.99, 9.812, 19.795], [8.717, 9.502, 19.177], [3.685, 4.123, 14.398], [7.374, 7.957, 21.563], [10.139, 6.051, 17.78], [10.1, 7.959, 21.756], [0.547, 7.874, 18.049], [2.129, 4.46, 21.575], [8.632, 7.958, 23.145], [3.382, 0.95, 23.153], [7.63, 0.884, 19.397], [3.441, 6.168, 19.785], [7.376, 4.465, 21.559], [2.395, 0.896, 19.498], [4.532, 9.7, 23.578], [8.753, 6.293, 19.356], [9.779, 9.708, 23.571], [8.629, 0.958, 23.142], [7.372, 0.958, 21.556], [1.162, 1.325, 17.713], [6.222, 6.13, 19.974], [10.101, 0.961, 21.758], [4.846, 0.951, 21.757], [3.69, 4.552, 17.783], [6.08, 0.968, 18.105], [4.851, 4.454, 21.766], [3.381, 7.95, 23.154], [6.237, 2.824, 19.827], [4.837, 6.289, 18.356], [8.629, 4.458, 23.145], [10.193, 9.793, 17.665], [5.963, 9.704, 22.046], [1.003, 3.65, 14.18], [8.665, 4.699, 14.417], [2.353, 1.661, 15.197], [2.126, 0.963, 21.568], [4.849, 7.952, 21.763], [6.169, 7.856, 18.14], [7.339, 6.209, 23.524], [8.653, 9.923, 12.638], [0.72, 6.208, 22.054], [5.968, 6.204, 22.051], [3.384, 4.451, 23.158], [10.14, 2.734, 18.383], [3.496, 0.634, 17.422], [4.073, 8.497, 14.354], [3.554, 7.971, 18.053], [9.288, 7.45, 13.523], [1.054, 4.433, 17.803], [0.988, 2.732, 19.932], [6.245, 4.602, 17.925], [7.203, 5.51, 15.649], [8.742, 2.699, 19.831], [10.434, 5.524, 13.85], [3.553, 9.823, 19.705], [6.397, 8.124, 12.217], [7.153, 3.582, 11.599], [8.335, 7.593, 11.76], [10.174, 9.553, 14.325], [5.404, 2.746, 16.057], [9.078, 1.106, 17.91], [2.648, 5.225, 15.899], [8.49, 6.58, 16.678], [6.286, 9.699, 19.927], [0.504, 5.995, 15.74], [4.817, 2.507, 14.191], [6.727, 1.355, 11.929], [6.504, 7.235, 14.748], [3.619, 5.21, 12.398]]}, "notes_on_the_results": {"known_limit": "Where our DFT code holds a lanthanide's 4f shell in the core, it uses pslibrary's PAW files with an added f projector. That projector was set by agreement with VASP, so a repeat in VASP isn't wholly independent. "}, "run_times": ["melt and quench of 2 cells with the learned potential PET-MAD, 64 runs (166 atoms): 2,064 to 7,037 s each on 4 vCPUs (AMD EPYC, Intel Xeon).", "r²SCAN relaxation in our DFT code, 128 runs (166 atoms): 518 to 2,985 s each on 16 vCPUs (AMD EPYC, Intel Xeon).", "HSE06 single point in our DFT code, 4 runs (166 atoms): 875 to 1,582 s each on 16 vCPUs (AMD EPYC, Intel Xeon)."]}